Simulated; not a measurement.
{"formula": "YGeCl5", "space_group": "C2/c", "property": "electric field gradients and quadrupole couplings", "method": {"name": "r²SCAN+rVV10", "program": "dft", "known_error": "In our tests on 74 crystals, 83 quadrupole couplings of various elements lay typically 10% from the measured ones, and within 25% four times in five, though small ones can be far off."}, "notes": ["The gradients are for atoms at rest. Vzz is the tensor's principal value of largest size. A coupling is the size of eQVzz/h, for the isotope's tabulated quadrupole moment Q (Stone, IAEA, INDC(NDS)-0833, 2021). A site's number counts its element's sites in the structure's order.", "The remaining notes are on the crystal's structure and ground state.", "The gap of a halide in r²SCAN+rVV10 is typically 25 to 35% too narrow, by our tests."], "caution": "Some of these results are doubtful; see the notes after them.", "structure": {"cell": {"a": 9.871, "b": 8.63, "c": 10.16, "beta": 114.65}, "sites": [["Y", "4c", 0.25, 0.25, 0], ["Ge", "4e", 0, 0.1113, 0.25], ["Cl", "4e", 0, 0.7354, 0.25], ["Cl", "8f", 0.0934, 0.317, 0.1492], ["Cl", "8f", 0.2051, 0.0447, 0.5136]], "relaxed_in": "r²SCAN+rVV10", "starting_structure": "a calculated one from the Alexandria database"}, "values": {"sites": {"Y": {"Vzz_1e21_V_per_m2": -6.42, "asymmetry": 0.95}, "Ge": {"Vzz_1e21_V_per_m2": 4.35, "asymmetry": 0.99, "isotope": "73Ge", "quadrupole_coupling_size_MHz": 20.6, "highest_NQR_line_MHz": 3.15}, "Cl1": {"Vzz_1e21_V_per_m2": 8.02, "asymmetry": 0.26, "Vzz_axis": "towards a neighbouring Y", "isotope": "35Cl", "quadrupole_coupling_size_MHz": 15.9, "highest_NQR_line_MHz": 8.01}, "Cl2": {"Vzz_1e21_V_per_m2": 12.3, "asymmetry": 0.39, "Vzz_axis": "towards a neighbouring Ge", "isotope": "35Cl", "quadrupole_coupling_size_MHz": 24.3, "highest_NQR_line_MHz": 12.5}, "Cl3": {"Vzz_1e21_V_per_m2": 5.43, "asymmetry": 0.53, "Vzz_axis": "at 58° to its shortest bond (to Y)", "isotope": "35Cl", "quadrupole_coupling_size_MHz": 10.7, "highest_NQR_line_MHz": 5.6}}}, "ground_state": {"method": "r²SCAN+rVV10", "program": "dft", "energy_above_hull_meV_per_atom": 101, "magnetic_order": "none"}, "notes_on_the_results": {"notes": ["By Löwdin's projections, Cl1's p orbital along the axis of Vzz holds 1.75 electrons, and the two across it 1.87 each on average; Cl2's p orbital along the axis of Vzz holds 1.63 electrons, and the two across it 1.87 each on average; Cl3's p orbital along the axis of Vzz holds 1.73 electrons, and the two across it 1.85 each on average. These counts move charge from anions to cations, so they compare only between sites with like neighbours, and to about 0.03 electron. In our tests such counts followed large changes of a gradient, but not always those of about 10%.", "Where the asymmetry is near 1, Vzz's sign and axis say little.", "The remaining notes are on the crystal's structure and ground state.", "The crystal's relaxation moved far from the starting structure."]}, "run_times": {"this_property": ["r²SCAN+rVV10 single point with electric field gradients (14 atoms, 120 k-points): 12 s on 16 vCPUs (Intel Xeon).", "r²SCAN+rVV10 single point (14 atoms, 120 k-points): 10 s on 16 vCPUs (Intel Xeon).", "Together these used 5.9 vCPU-minutes."]}}